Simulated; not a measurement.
{"formula": "Y2FeIr4Si3", "space_group": "P-4m2", "property": "magnetic moments under pressure", "method": {"name": "r²SCAN, from cells of slightly less and more volume with the shape and atoms relaxed, at 0 K", "program": "dft", "known_error": "In our tests of r²SCAN on three strongly magnetic metals, the net moment's fall with pressure was within 12% of the measured one in two of them, but three times too small in YFe₂, and in 29 crystals whose d ln m/d ln V was 1 or more, another meta-GGA found no magnetic order in half, and typically differed by a factor of two in the rest."}, "notes": ["The values leave out spin–orbit coupling.", "The remaining notes are on the crystal's structure and ground state.", "r²SCAN puts the magnetic metals Cr, Fe and Co too low in energy beside many of their compounds, so one that has been made can seem unstable, most of all where that element is among its competing phases.", "r²SCAN can give a metal moments that are too large, or that the real one lacks, and can choose the wrong order."], "structure": {"cell": {"a": 4.092, "c": 9.913}, "sites": [["Y", "2g", 0, 0.5, 0.2498], ["Fe", "1a", 0, 0, 0], ["Ir", "1c", 0.5, 0.5, 0.5], ["Ir", "1d", 0, 0, 0.5], ["Ir", "2g", 0, 0.5, 0.8676], ["Si", "1b", 0.5, 0.5, 0], ["Si", "2g", 0, 0.5, 0.6298]], "relaxed_in": "r²SCAN", "starting_structure": "a calculated one from the Alexandria database"}, "values": {"log_moment_slope_with_log_volume": 0.88, "hydrostatic_bulk_modulus_GPa": 189}, "ground_state": {"method": "r²SCAN", "program": "dft", "energy_above_hull_meV_per_atom": 6, "magnetic_order": "antiferromagnetic"}, "notes_on_the_results": {"notes": ["With 2% less and more volume (steps of 0.02 in ln V), and the shape and atoms relaxed, in the same magnetic order, the pressure changes by +3.95 and −3.61 GPa, which is a bulk modulus of 189 GPa. Each 1% of volume changes a by 0.33% and c by 0.34%.", "The integral of the spin density's size, which is 0.37 μB per atom, changes by −1.79% when squeezed and by +1.73% when stretched, so d ln m/d ln V is 0.88."]}, "run_times": {"this_property": ["r²SCAN relaxation in a fixed cell, 5 runs (20 atoms, 288 k-points, spin-polarised): from 31 s (3 steps) to 96 s (2 steps) on 16 vCPUs, summing to 5.7 min."]}}